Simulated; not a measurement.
{"series": "The ions of MoH2Fₙ, in the gas", "what_changes": "the number of F ligands, n", "about": "These values are gathered from the members' own records, and the series may have further members that aren't given here. A pair of members is compared in the methods that have both. The methods disagree on it if two put it in opposite orders, each by more than any stated margin, and it's otherwise too close to tell if one is within that margin. Signs are counted likewise. A percentage is null where the mean size is within the margin. Agreement between methods doesn't show that they're right.", "quantities": [{"quantity": "the vertical ionisation energy, in eV", "methods_and_checks": ["Single points in PySCF, in a triple-zeta basis with diffuse functions (quadruple zeta for CCSD(T)), on ωB97X-D3(BJ) structures, with a shared spin–orbit shift and, unless the value is vertical, zero-point energy. A member may never have been made. The check that follows covers only the members that are marked as within it. On 24 measured vertical ionisation energies of transition metals' compounds (d⁰ and d¹⁰ halides and oxides, metallocenes and two carbonyls), ωB97M-V is off by a mean of 0.22 eV (2.3%), which passes the limit of 5% that was set beforehand, as do its trends."], "members": [{"member": "MoH2", "ωB97M-V": 8.18, "PBE0-D3(BJ)": 8.33, "r²SCAN-D4": 8.42, "B2GP-PLYP-D3(BJ)": 8.24, "CCSD(T)": 8.27}, {"member": "MoH2F", "ωB97M-V": 9.09, "PBE0-D3(BJ)": 9.14, "r²SCAN-D4": 9.09, "B2GP-PLYP-D3(BJ)": 9.1, "CCSD(T)": 9.1}, {"member": "MoH2F2", "note": "The singlet of MoH2F2 lies too close to its triplet to be sure of its spin.", "ωB97M-V": 9.52, "PBE0-D3(BJ)": 9.53, "r²SCAN-D4": 9.34, "B2GP-PLYP-D3(BJ)": 9.44, "CCSD(T)": 9.44}, {"member": "MoH2F3", "ωB97M-V": 9.78, "PBE0-D3(BJ)": 9.75, "r²SCAN-D4": 9.47, "B2GP-PLYP-D3(BJ)": 9.65, "CCSD(T)": 9.7}, {"member": "MoH2F4", "ωB97M-V": 12.05, "PBE0-D3(BJ)": 11.83, "r²SCAN-D4": 11.48, "B2GP-PLYP-D3(BJ)": 11.84, "CCSD(T)": 12.0}], "agreement": {"margin": 0.05, "all methods": {"on_each_member's_sign": {"agree": 5, "disagree": 0}, "on_each_pair's_order": {"agree": 10, "disagree": 0}}, "PBE0-D3(BJ) against ωB97M-V": {"on_each_member's_sign": {"agree": 5, "disagree": 0}, "on_each_pair's_order": {"agree": 10, "disagree": 0}, "mean_difference": -0.008, "mean_absolute_difference_as_percent_of_the_mean_size": 0.9, "mean_absolute_difference_in_changes_between_members_as_percent_of_their_mean_size": 9.7}, "r²SCAN-D4 against ωB97M-V": {"on_each_member's_sign": {"agree": 5, "disagree": 0}, "on_each_pair's_order": {"agree": 10, "disagree": 0}, "mean_difference": -0.164, "mean_absolute_difference_as_percent_of_the_mean_size": 2.7, "mean_absolute_difference_in_changes_between_members_as_percent_of_their_mean_size": 22.9}, "B2GP-PLYP-D3(BJ) against ωB97M-V": {"on_each_member's_sign": {"agree": 5, "disagree": 0}, "on_each_pair's_order": {"agree": 10, "disagree": 0}, "mean_difference": -0.07, "mean_absolute_difference_as_percent_of_the_mean_size": 1.0, "mean_absolute_difference_in_changes_between_members_as_percent_of_their_mean_size": 8.1}, "CCSD(T) against ωB97M-V": {"on_each_member's_sign": {"agree": 5, "disagree": 0}, "on_each_pair's_order": {"agree": 10, "disagree": 0}, "mean_difference": -0.022, "mean_absolute_difference_as_percent_of_the_mean_size": 0.6, "mean_absolute_difference_in_changes_between_members_as_percent_of_their_mean_size": 5.1}}}, {"quantity": "the adiabatic ionisation energy, in eV", "methods_and_checks": ["Single points in PySCF, in a triple-zeta basis with diffuse functions (quadruple zeta for CCSD(T)), on ωB97X-D3(BJ) structures, with a shared spin–orbit shift and, unless the value is vertical, zero-point energy. A member may never have been made. Each ion has the lowest form that any start reached. Other isomers weren't searched for, and may lie lower. The check that follows covers only the members that are marked as within it. On 23 measured adiabatic ionisation energies of transition metals' compounds (small oxides, carbonyls, Cp compounds and three monofluorides), ωB97M-V is off by a mean of 0.22 eV (2.9%), which passes the limit of 5% that was set beforehand, as do its trends."], "members": [{"member": "MoH2", "note": "MoH2⁺ has 1 new H–H contact at a bonding distance (0.77 Å). So this value isn't comparable with an intact ion's.", "ωB97M-V": 7.0, "PBE0-D3(BJ)": 7.12, "r²SCAN-D4": 7.32, "B2GP-PLYP-D3(BJ)": 6.96, "CCSD(T)": 7.01}, {"member": "MoH2F", "note": "MoH2F⁺ has 1 new H–H contact at a bonding distance (0.77 Å). So this value isn't comparable with an intact ion's.", "ωB97M-V": 8.13, "PBE0-D3(BJ)": 8.19, "r²SCAN-D4": 8.43, "B2GP-PLYP-D3(BJ)": 8.08, "CCSD(T)": 8.16}, {"member": "MoH2F2", "note": "MoH2F2⁺ has 1 new H–H contact at a bonding distance (0.89 Å). So this value isn't comparable with an intact ion's. The singlet of MoH2F2 lies too close to its triplet to be sure of its spin.", "ωB97M-V": 8.88, "PBE0-D3(BJ)": 9.01, "r²SCAN-D4": 9.06, "B2GP-PLYP-D3(BJ)": 8.92, "CCSD(T)": 8.95}, {"member": "MoH2F3", "note": "MoH2F3⁺ has 1 new H–H contact at a bonding distance (0.79 Å). So this value isn't comparable with an intact ion's.", "ωB97M-V": 8.77, "PBE0-D3(BJ)": 8.76, "r²SCAN-D4": 8.76, "B2GP-PLYP-D3(BJ)": 8.74, "CCSD(T)": 8.86}, {"member": "MoH2F4", "note": "MoH2F4⁺ has 1 stretched or broken Mo–H bond (3.00 Å) and 1 new F–H contact at a bonding distance (0.94 Å). So this value isn't comparable with an intact ion's. The methods disagree on the form of MoH2F4⁺: another is lower in r²SCAN-D4 and B2GP-PLYP-D3(BJ), by up to 0.26 eV.", "ωB97M-V": 8.16, "PBE0-D3(BJ)": 8.24, "r²SCAN-D4": 8.5, "B2GP-PLYP-D3(BJ)": 8.23, "CCSD(T)": 8.24}], "agreement": {"margin": 0.05, "all methods": {"on_each_member's_sign": {"agree": 5, "disagree": 0}, "on_each_pair's_order": {"agree": 9, "disagree": 0, "too_close_to_tell": 1}}, "PBE0-D3(BJ) against ωB97M-V": {"on_each_member's_sign": {"agree": 5, "disagree": 0}, "on_each_pair's_order": {"agree": 9, "disagree": 0, "too_close_to_tell": 1}, "mean_difference": 0.076, "mean_absolute_difference_as_percent_of_the_mean_size": 1.0, "mean_absolute_difference_in_changes_between_members_as_percent_of_their_mean_size": 7.7}, "r²SCAN-D4 against ωB97M-V": {"on_each_member's_sign": {"agree": 5, "disagree": 0}, "on_each_pair's_order": {"agree": 9, "disagree": 0, "too_close_to_tell": 1}, "mean_difference": 0.226, "mean_absolute_difference_as_percent_of_the_mean_size": 2.8, "mean_absolute_difference_in_changes_between_members_as_percent_of_their_mean_size": 19.1}, "B2GP-PLYP-D3(BJ) against ωB97M-V": {"on_each_member's_sign": {"agree": 5, "disagree": 0}, "on_each_pair's_order": {"agree": 9, "disagree": 0, "too_close_to_tell": 1}, "mean_difference": -0.002, "mean_absolute_difference_as_percent_of_the_mean_size": 0.6, "mean_absolute_difference_in_changes_between_members_as_percent_of_their_mean_size": 7.3}, "CCSD(T) against ωB97M-V": {"on_each_member's_sign": {"agree": 5, "disagree": 0}, "on_each_pair's_order": {"agree": 9, "disagree": 0, "too_close_to_tell": 1}, "mean_difference": 0.056, "mean_absolute_difference_as_percent_of_the_mean_size": 0.7, "mean_absolute_difference_in_changes_between_members_as_percent_of_their_mean_size": 4.8}}}, {"quantity": "the adiabatic electron affinity, in eV", "methods_and_checks": ["Single points in PySCF, in a triple-zeta basis with diffuse functions (quadruple zeta for CCSD(T)), on ωB97X-D3(BJ) structures, with a shared spin–orbit shift and, unless the value is vertical, zero-point energy. A member may never have been made. Each ion has the lowest form that any start reached. Other isomers weren't searched for, and may lie lower. The check that follows covers only the members that are marked as within it. On 36 measured adiabatic electron affinities of transition metals' compounds (mostly oxides and carbonyls, with only two halides), ωB97M-V is off by a mean of 0.20 eV (9.8%), which passes the limit of 12% that was set beforehand, as do its trends."], "members": [{"member": "MoH2", "ωB97M-V": 1.02, "PBE0-D3(BJ)": 0.99, "r²SCAN-D4": 0.97, "B2GP-PLYP-D3(BJ)": 0.93, "CCSD(T)": 1.07}, {"member": "MoH2F", "ωB97M-V": 1.41, "PBE0-D3(BJ)": 1.41, "r²SCAN-D4": 1.37, "B2GP-PLYP-D3(BJ)": 1.39, "CCSD(T)": 1.51}, {"member": "MoH2F2", "note": "The singlet of MoH2F2 lies too close to its triplet to be sure of its spin. The doublet of MoH2F2⁻ lies too close to its quartet to be sure of its spin.", "ωB97M-V": 1.41, "PBE0-D3(BJ)": 1.35, "r²SCAN-D4": 1.29, "B2GP-PLYP-D3(BJ)": 1.36, "CCSD(T)": 1.45}, {"member": "MoH2F3", "ωB97M-V": 2.22, "PBE0-D3(BJ)": 2.09, "r²SCAN-D4": 2.04, "B2GP-PLYP-D3(BJ)": 2.16, "CCSD(T)": 2.22}, {"member": "MoH2F4", "ωB97M-V": 3.43, "PBE0-D3(BJ)": 3.28, "r²SCAN-D4": 3.03, "B2GP-PLYP-D3(BJ)": 3.33, "CCSD(T)": 3.42}], "agreement": {"margin": 0.05, "all methods": {"on_each_member's_sign": {"agree": 5, "disagree": 0}, "on_each_pair's_order": {"agree": 9, "disagree": 0, "too_close_to_tell": 1}}, "PBE0-D3(BJ) against ωB97M-V": {"on_each_member's_sign": {"agree": 5, "disagree": 0}, "on_each_pair's_order": {"agree": 9, "disagree": 0, "too_close_to_tell": 1}, "mean_difference": -0.074, "mean_absolute_difference_as_percent_of_the_mean_size": 3.9, "mean_absolute_difference_in_changes_between_members_as_percent_of_their_mean_size": 7.1}, "r²SCAN-D4 against ωB97M-V": {"on_each_member's_sign": {"agree": 5, "disagree": 0}, "on_each_pair's_order": {"agree": 9, "disagree": 0, "too_close_to_tell": 1}, "mean_difference": -0.158, "mean_absolute_difference_as_percent_of_the_mean_size": 8.3, "mean_absolute_difference_in_changes_between_members_as_percent_of_their_mean_size": 15.1}, "B2GP-PLYP-D3(BJ) against ωB97M-V": {"on_each_member's_sign": {"agree": 5, "disagree": 0}, "on_each_pair's_order": {"agree": 9, "disagree": 0, "too_close_to_tell": 1}, "mean_difference": -0.064, "mean_absolute_difference_as_percent_of_the_mean_size": 3.4, "mean_absolute_difference_in_changes_between_members_as_percent_of_their_mean_size": 3.6}, "CCSD(T) against ωB97M-V": {"on_each_member's_sign": {"agree": 5, "disagree": 0}, "on_each_pair's_order": {"agree": 9, "disagree": 0, "too_close_to_tell": 1}, "mean_difference": 0.036, "mean_absolute_difference_as_percent_of_the_mean_size": 2.1, "mean_absolute_difference_in_changes_between_members_as_percent_of_their_mean_size": 4.8}}}, {"quantity": "the peak of the total cross section for ionisation by electrons, in Å²", "methods_and_checks": ["The binary-encounter-Bethe (BEB) model, on PySCF's Hartree–Fock orbitals with its threshold moved to DFT's ionisation energy, or on G₀W₀'s levels from ωB97X-D3(BJ). Both have core potentials beyond Ne. On 1 measured peak cross section of a transition metal's compound, BEB on Hartree–Fock's levels is off by 0.30 Å² (2.0%), but that is too few to judge."], "members": [{"member": "MoH2", "BEB on Hartree–Fock's levels": 6.77, "BEB on G₀W₀'s levels": 7.75}, {"member": "MoH2F", "BEB on Hartree–Fock's levels": 6.52, "BEB on G₀W₀'s levels": 7.65}, {"member": "MoH2F2", "note": "The singlet of MoH2F2 lies too close to its triplet to be sure of its spin.", "BEB on Hartree–Fock's levels": 6.8, "BEB on G₀W₀'s levels": 8.12}, {"member": "MoH2F3", "BEB on Hartree–Fock's levels": 7.49, "BEB on G₀W₀'s levels": 9.04}, {"member": "MoH2F4", "BEB on Hartree–Fock's levels": 8.04, "BEB on G₀W₀'s levels": 9.87}], "agreement": {"BEB on G₀W₀'s levels against BEB on Hartree–Fock's levels": {"on_each_member's_sign": {"agree": 5, "disagree": 0}, "on_each_pair's_order": {"agree": 10, "disagree": 0}, "mean_difference": 1.36, "mean_absolute_difference_as_percent_of_the_mean_size": 19.1, "mean_absolute_difference_in_changes_between_members_as_percent_of_their_mean_size": 56.4}}}, {"quantity": "the mean static electronic polarisability, in Å³", "methods_and_checks": ["ωB97M-V without its VV10 term, in PySCF, with all electrons in x2c-TZVPPall and diffuse functions. The polarisability is the electronic part alone, from the dipole in small static fields. The check that follows covers only the members that are marked as within it. On 16 measured polarisabilities (of hydrides, halides, three metallocenes and OsO4), ωB97M-V is off by a mean of 0.31 Å³ (3.6%), which passes the limit of 6% that was set beforehand, as do its trends."], "members": [{"member": "MoH2", "ωB97M-V": 8.4}, {"member": "MoH2F", "ωB97M-V": 6.89}, {"member": "MoH2F2", "note": "The singlet of MoH2F2 lies too close to its triplet to be sure of its spin.", "ωB97M-V": 6.22}, {"member": "MoH2F3", "ωB97M-V": 6.18}, {"member": "MoH2F4", "ωB97M-V": 6.88}]}]}